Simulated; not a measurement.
{"formula": "SiAs2Te4", "space_group": "R-3m", "property": "surface energy and work function", "of": {"face": "(0 0 0 1)", "termination": "Te, with As at 1.58 Å beneath it as cut"}, "method": {"name": "r²SCAN+rVV10 on a slab", "program": "dft", "known_error": "In our r²SCAN tests, work functions were 0.2 eV too low on average and up to 0.7 (37 faces of 16 crystals), and five elements' mean surface energies within 21% of measurement; compounds' are untested."}, "notes": ["The surface stress is rough: in our test on one face of a metal, it went from 0.8 to 1.9 N/m with the mesh and the thickness.", "Layers, chains or molecules can stay where the learned potential left them, with forces under the limit, so the outer atoms' moves are unsure.", "The cut breaks no bond between nearest neighbours.", "The slab is bare and stoichiometric. A learned potential (PET-OMat) chose its cut and starting positions, from which r²SCAN+rVV10 relaxed it. A reconstruction may have been missed, and no other thickness was tried.", "The values leave out spin–orbit coupling."], "caution": "Some of these results are doubtful; see the notes after them.", "values": {"surface_energy_J_per_m2": 0.18, "cleavage_energy_meV_per_A2": 23.0, "work_function_eV": null, "tensile_surface_stress_averaged_over_directions_N_per_m": 0.4, "outer_atoms_move_out_from_slab_middle_A": {"Te": 0.0}}, "structure": {"cell": {"a": 4.058, "c": 39.458}, "sites": [["Si", "3a", 0, 0, 0], ["As", "6c", 0, 0, 0.4227], ["Te", "6c", 0, 0, 0.1294], ["Te", "6c", 0, 0, 0.2918]], "relaxed_in": "r²SCAN+rVV10", "starting_structure": "a calculated one from the Alexandria database", "slab": {"atoms": 7, "thickness_A": 13.2, "surface_cell": {"a": 4.06, "b": 4.06, "gamma": 120.0}}}, "ground_state": {"method": "r²SCAN+rVV10", "program": "dft", "energy_above_hull_meV_per_atom": 113, "magnetic_order": "none"}, "notes_on_the_results": {"notes": ["The crystal has next to no gap, but the slab has one of 0.23 eV, and its Fermi level is taken at the middle of that. So its levels are unreliable, and aren't given as values.", "The remaining notes are on the crystal's structure and ground state.", "The ground state's bands, in r²SCAN+rVV10, touch or overlap only slightly, and that functional can close a real gap."]}, "run_times": {"this_property": ["The learned potential PET-OMat, first guess at the structure, which DFT may not use (7 atoms): 8 s on 4 vCPUs (Intel Xeon).", "The learned potential PET-OMat, screening and relaxations of candidate slabs (at most 128 atoms, 15 faces): 2.6 min on 16 vCPUs (AMD EPYC).", "r²SCAN+rVV10 relaxation in a fixed cell (7 atoms, 81 k-points, cell with vacuum, 5 steps): 8 s on 16 vCPUs (AMD EPYC).", "r²SCAN+rVV10 single point (7 atoms, 196 k-points, cell with vacuum): 11 s on 4 vCPUs (AMD EPYC).", "r²SCAN+rVV10 single point (7 atoms, 980 k-points): 15 s on 16 vCPUs (AMD EPYC).", "r²SCAN+rVV10 single point with band energies (7 atoms, 196 k-points, bands at 16 k-points, cell with vacuum): 13 s on 4 vCPUs (AMD EPYC).", "Together these used 49 vCPU-minutes."]}}